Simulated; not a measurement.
{"series": "Selective deposition: a molecule's loss from a layer of Hthd [2,2,6,6-tetramethyl-3,5-heptanedione (enol)] on amorphous Si₃N₄ with 4.3 NH₂ and 4.3 NH per nm², by each co-reactant", "what_changes": "the co-reactant", "about": "These values are gathered from the members' own records, and the series may have further members that aren't given here. A pair of members is compared in the methods that have both. The methods disagree on it if two put it in opposite orders, each by more than any stated margin, and it's otherwise too close to tell if one is within that margin. Signs are counted likewise. A percentage is null where the mean size is within the margin. Agreement between methods doesn't show that they're right.", "quantities": [{"quantity": "the energy of the fastest reaction's top, from the reactants, in eV", "methods_and_checks": ["Each member is the first loss from one small, full layer, of a molecule from its better-held half (or of the nearest pairs, for a disulfide). A molecule's going back as it came is left out of the losses by heat. Which sorts were searched depends on what lies near those molecules, such as a proton of the face's, so a difference between members may be their packings' doing. A lower path, or another reaction altogether, may exist. Plane-wave PAW DFT on slabs in the DFT code. Learned potentials proposed the structures, r²SCAN+rVV10 converged them, and any other method is a single point on those. Energies have no zero-point terms. The fastest of the searched reactions is taken for each member, by transition-state theory at 250 °C and 10 Pa, so its sort can change along the series. No rate can exceed the gas's collisions with a site. A star marks what is bound to the surface, and an amorphous face is one small patch, whose sites may not be typical. A product can fall back until its by-product leaves, or until a further step uses it up, which is assumed to take a second. An H atom that splits off an arriving molecule on a metal is assumed not to return. This method's transition states missed our check against measurements: r²SCAN+rVV10 put 18 of 19, mostly of small molecules on silicon and metals, lower against the gas than experiments do, and was off by 0.38 eV on average (76% of their mean size, or 3.7 decades in a rate at 250 °C), and rev-vdW-DF2 by 0.30 eV (59%). A second check judged r²SCAN+rVV10's mean errors by pass marks that we fixed beforehand. Its measurements are mostly of small molecules, and its desorptions mostly of weakly bound ones, near 200 K. The 55 free-energy barriers to desorption from metals were 22% off, mostly too high, which passes, but is no better than guessing one value for all (rev-vdW-DF2 was 30% off, mostly too low, and misses). Without Au and Ag r²SCAN+rVV10's error is 32%, which would miss. The 31 on bare oxides and graphite were 18% off, which passes (rev-vdW-DF2 was 29% off, and misses). The 20 prefactors of desorption were 1.5 decades off, mostly too high, which only just passes, but is no better than guessing one value for all. The 16 free-energy barriers to a first reaction on metals were 26% off, mostly too low, which misses (rev-vdW-DF2 was 26% off, mostly too low, and misses). The 14 free-energy barriers to a layer's decomposition on metals were 51% off, mostly too high, which misses, and is no better than guessing one value for all (rev-vdW-DF2 was 50% off, and misses). The worst was four times too high, in a perfect layer that left its fragments no free site, and 3 more layers gave no value. The 10 chances that a precursor reacts at a collision were 4.2 decades off, too high in 8, which misses, and is no better than guessing one value for all (rev-vdW-DF2 was 4.0 decades off, too high in 8, and misses). About half of those references are our estimates from the dose that saturates a face, whereas the calculation is for its best site. The 12 chances that H₂ or CH₄ reacts at a collision with a metal were 1.6 decades off, too high in 12, which passes (rev-vdW-DF2 was 1.0 decades off, too high in 10, and passes). The 43 full layers' densities were 27% off, which misses. On metals the outcome was right for 42 of 43 molecules that react on heating, and 18 of 27 that leave whole, which misses. Another 5 of its slowest cases hadn't ended. No rate was checked for a precursor of Mo, Ru or Hf, on a native oxide, or for any precursor on a layer. These are calculated steps on ideal slabs, and no forecast of whether or where a film grows, even where the methods agree. A rule that we built on such steps called 22 of 50 published cases of selective deposition rightly (44%), where always saying “no selectivity” gets 25."], "members": [{"member": "H₂ [hydrogen]", "note": "C₁₁H₁₉O₂* + H₂ → Hthd + H*.", "r²SCAN+rVV10": 1.84, "rev-vdW-DF2": 1.79, "optB88-vdW": 1.86, "HSE06-D3(BJ)": 1.84, "ωB97M-V": 2.01}, {"member": "H₂O [water]", "note": "C₁₁H₁₉O₂* + H₂O → Hthd + OH*.", "r²SCAN+rVV10": 0.54, "rev-vdW-DF2": 0.53, "optB88-vdW": 0.59, "HSE06-D3(BJ)": 0.66, "ωB97M-V": 0.85}], "agreement": {"margin": 0.03, "all methods": {"on_each_member's_sign": {"agree": 2, "disagree": 0}, "on_each_pair's_order": {"agree": 1, "disagree": 0}}, "rev-vdW-DF2 against r²SCAN+rVV10": {"on_each_member's_sign": {"agree": 2, "disagree": 0}, "on_each_pair's_order": {"agree": 1, "disagree": 0}, "mean_difference": -0.03, "mean_absolute_difference_as_percent_of_the_mean_size": 2.5, "mean_absolute_difference_in_changes_between_members_as_percent_of_their_mean_size": 3.1}, "optB88-vdW against r²SCAN+rVV10": {"on_each_member's_sign": {"agree": 2, "disagree": 0}, "on_each_pair's_order": {"agree": 1, "disagree": 0}, "mean_difference": 0.035, "mean_absolute_difference_as_percent_of_the_mean_size": 2.9, "mean_absolute_difference_in_changes_between_members_as_percent_of_their_mean_size": 2.3}, "HSE06-D3(BJ) against r²SCAN+rVV10": {"on_each_member's_sign": {"agree": 2, "disagree": 0}, "on_each_pair's_order": {"agree": 1, "disagree": 0}, "mean_difference": 0.06, "mean_absolute_difference_as_percent_of_the_mean_size": 5.0, "mean_absolute_difference_in_changes_between_members_as_percent_of_their_mean_size": 9.2}, "ωB97M-V against r²SCAN+rVV10": {"on_each_member's_sign": {"agree": 2, "disagree": 0}, "on_each_pair's_order": {"agree": 1, "disagree": 0}, "mean_difference": 0.24, "mean_absolute_difference_as_percent_of_the_mean_size": 20.2, "mean_absolute_difference_in_changes_between_members_as_percent_of_their_mean_size": 10.8}}}, {"quantity": "the fastest reaction's effective free-energy barrier G at 250 °C and 10 Pa, in eV, such that its rate for a site is (kT/h) exp(−G/kT)", "methods_and_checks": ["Each member is the first loss from one small, full layer, of a molecule from its better-held half (or of the nearest pairs, for a disulfide). A molecule's going back as it came is left out of the losses by heat. Which sorts were searched depends on what lies near those molecules, such as a proton of the face's, so a difference between members may be their packings' doing. A lower path, or another reaction altogether, may exist. Plane-wave PAW DFT on slabs in the DFT code. Learned potentials proposed the structures, r²SCAN+rVV10 converged them, and any other method is a single point on those. Energies have no zero-point terms. The fastest of the searched reactions is taken for each member, by transition-state theory at 250 °C and 10 Pa, so its sort can change along the series. No rate can exceed the gas's collisions with a site. A star marks what is bound to the surface, and an amorphous face is one small patch, whose sites may not be typical. A product can fall back until its by-product leaves, or until a further step uses it up, which is assumed to take a second. An H atom that splits off an arriving molecule on a metal is assumed not to return. This method's transition states missed our check against measurements: r²SCAN+rVV10 put 18 of 19, mostly of small molecules on silicon and metals, lower against the gas than experiments do, and was off by 0.38 eV on average (76% of their mean size, or 3.7 decades in a rate at 250 °C), and rev-vdW-DF2 by 0.30 eV (59%). A second check judged r²SCAN+rVV10's mean errors by pass marks that we fixed beforehand. Its measurements are mostly of small molecules, and its desorptions mostly of weakly bound ones, near 200 K. The 55 free-energy barriers to desorption from metals were 22% off, mostly too high, which passes, but is no better than guessing one value for all (rev-vdW-DF2 was 30% off, mostly too low, and misses). Without Au and Ag r²SCAN+rVV10's error is 32%, which would miss. The 31 on bare oxides and graphite were 18% off, which passes (rev-vdW-DF2 was 29% off, and misses). The 20 prefactors of desorption were 1.5 decades off, mostly too high, which only just passes, but is no better than guessing one value for all. The 16 free-energy barriers to a first reaction on metals were 26% off, mostly too low, which misses (rev-vdW-DF2 was 26% off, mostly too low, and misses). The 14 free-energy barriers to a layer's decomposition on metals were 51% off, mostly too high, which misses, and is no better than guessing one value for all (rev-vdW-DF2 was 50% off, and misses). The worst was four times too high, in a perfect layer that left its fragments no free site, and 3 more layers gave no value. The 10 chances that a precursor reacts at a collision were 4.2 decades off, too high in 8, which misses, and is no better than guessing one value for all (rev-vdW-DF2 was 4.0 decades off, too high in 8, and misses). About half of those references are our estimates from the dose that saturates a face, whereas the calculation is for its best site. The 12 chances that H₂ or CH₄ reacts at a collision with a metal were 1.6 decades off, too high in 12, which passes (rev-vdW-DF2 was 1.0 decades off, too high in 10, and passes). The 43 full layers' densities were 27% off, which misses. On metals the outcome was right for 42 of 43 molecules that react on heating, and 18 of 27 that leave whole, which misses. Another 5 of its slowest cases hadn't ended. No rate was checked for a precursor of Mo, Ru or Hf, on a native oxide, or for any precursor on a layer. These are calculated steps on ideal slabs, and no forecast of whether or where a film grows, even where the methods agree. A rule that we built on such steps called 22 of 50 published cases of selective deposition rightly (44%), where always saying “no selectivity” gets 25."], "members": [{"member": "H₂ [hydrogen]", "note": "C₁₁H₁₉O₂* + H₂ → Hthd + H*. In r²SCAN+rVV10 that rate is 10^-17.2 s⁻¹.", "r²SCAN+rVV10": 3.14, "rev-vdW-DF2": 3.09, "optB88-vdW": 3.16, "HSE06-D3(BJ)": 3.13, "ωB97M-V": 3.31}, {"member": "H₂O [water]", "note": "C₁₁H₁₉O₂* + H₂O → Hthd + OH*. In r²SCAN+rVV10 that rate is 10^-5.4 s⁻¹.", "r²SCAN+rVV10": 1.92, "rev-vdW-DF2": 1.91, "optB88-vdW": 1.97, "HSE06-D3(BJ)": 2.04, "ωB97M-V": 2.23}], "agreement": {"margin": 0.05, "all methods": {"on_each_member's_sign": {"agree": 2, "disagree": 0}, "on_each_pair's_order": {"agree": 1, "disagree": 0}}, "rev-vdW-DF2 against r²SCAN+rVV10": {"on_each_member's_sign": {"agree": 2, "disagree": 0}, "on_each_pair's_order": {"agree": 1, "disagree": 0}, "mean_difference": -0.03, "mean_absolute_difference_as_percent_of_the_mean_size": 1.2, "mean_absolute_difference_in_changes_between_members_as_percent_of_their_mean_size": 3.3}, "optB88-vdW against r²SCAN+rVV10": {"on_each_member's_sign": {"agree": 2, "disagree": 0}, "on_each_pair's_order": {"agree": 1, "disagree": 0}, "mean_difference": 0.035, "mean_absolute_difference_as_percent_of_the_mean_size": 1.4, "mean_absolute_difference_in_changes_between_members_as_percent_of_their_mean_size": 2.5}, "HSE06-D3(BJ) against r²SCAN+rVV10": {"on_each_member's_sign": {"agree": 2, "disagree": 0}, "on_each_pair's_order": {"agree": 1, "disagree": 0}, "mean_difference": 0.055, "mean_absolute_difference_as_percent_of_the_mean_size": 2.6, "mean_absolute_difference_in_changes_between_members_as_percent_of_their_mean_size": 10.7}, "ωB97M-V against r²SCAN+rVV10": {"on_each_member's_sign": {"agree": 2, "disagree": 0}, "on_each_pair's_order": {"agree": 1, "disagree": 0}, "mean_difference": 0.24, "mean_absolute_difference_as_percent_of_the_mean_size": 9.5, "mean_absolute_difference_in_changes_between_members_as_percent_of_their_mean_size": 11.5}}}]}